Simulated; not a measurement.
{"property": "how strain changes a hop's barrier", "host": "zinc-blende AlAs", "formula": "AlAs", "defect": "an interstitial Sn", "symbol": "Sn_i", "method": "Plane-wave PAW DFT, in a supercell of 256 sites with one k-point away from Γ, Gaussian smearing of 0.01 eV and no symmetry, at 0 K and without vibrations, dispersion or spin–orbit coupling. The starts are the lowest form and the highest saddle of the lowest path for long-range travel that a search with elastic bands had found in r²SCAN, without strain and with an older build. r²SCAN relaxed the atoms to 0.005 eV/Å without strain, and to 0.01 at each strain of the series. The saddle, to twice those forces, came from a minimum-mode search that tested its curvature and order once but not its ends, and was mostly followed by relaxations across that mode and our own Newton steps along it. HSE06 and PBEsol each moved the atoms again, without strain. Each method has its own lattice and elastic constants, and its cutoff's middle is 450 eV in r²SCAN, 390 eV in HSE06 and 390 eV in PBEsol. Each relaxed cell was searched for lower electronic states. A strained one starts from the unstrained structure and magnetic order, so another form may come lower under strain. Dipoles come from the stress less the perfect supercell's, averaged over the defect's own symmetry.", "known_error": "This kind missed its check against measurements. The main methods missed five measured migration volumes, all small, by 93% of their mean size on average. Only one was in a host with a gap, germanium, where r²SCAN has the right sign but over twice the size. No saddle's anisotropy was checked. A migration volume can depend on the supercell's size, mostly in oxides and Ge. In r²SCAN a larger supercell changed 13 of 77 migration volumes by over 10% and 0.5 Å³, with a median of 19% among those. Ten of them were among the 32 in oxides, and two among the five in Ge.", "definitions": "Strain and stress are positive in tension. The conventional cell's a lies along x and its b in the plane of x and y, and tensors are listed as xx, yy, zz, yz, xz and xy. The elastic dipole is minus the formation energy's slope in the strain, with the atoms' chemical potentials fixed. The relaxation volume is that energy's slope in the pressure, where 1 Å³ is 6.24 meV/GPa. It's the crystal's change of volume at a fixed number of sites. An atom's listed neighbours are only its nearest, and may leave out bonds that are over about a tenth longer. The barrier is the saddle's energy over the lowest form's, which needn't lie beside it, and leaves out the defect's formation. The migration dipole is the saddle's less the mean over the lowest form's orientations, and a positive migration volume means that pressure raises the barrier. Under biaxial strain the crystal is a film on the named plane with a free face, and under uniaxial stress a bar along the named direction with free sides, both by linear elasticity. Slopes are for the printed orientation under each equivalent plane or direction. The series takes at each sign the one that lowers the energy most, as if the defect could turn, and does so for the form and the saddle separately, so it gives the easiest copy of this hop, which needn't be enough for long-range travel. The barrier's slopes hold only while a strain splits the lowest form's orientations by less than kT.", "notes": ["This charge needn't be the stable one at a given Fermi level.", "At a uniaxial strain of -1% in r²SCAN, the saddle may have changed its form, as an atom moved 0.31 Å and its energy is 48 meV lower than the stresses account for.", "At a uniaxial strain of +1% in r²SCAN, the saddle may have changed its form, as an atom moved 0.44 Å and its energy is 64 meV lower than the stresses account for.", "The series has no value for the saddle at a biaxial strain of -2% and a biaxial strain of +2%, since the search left this saddle."], "host_crystal": {"space_group": "F-43m", "a_b_c_Å": {"r²SCAN": [5.679, 5.679, 5.679], "HSE06": [5.683, 5.683, 5.683], "PBEsol": [5.674, 5.674, 5.674]}, "volume_per_atom_Å3": {"r²SCAN": 22.89, "HSE06": 22.94, "PBEsol": 22.84}, "bulk_modulus_GPa": {"r²SCAN": 76, "HSE06": 76, "PBEsol": 72}, "elastic_constants_in_r²SCAN_GPa": {"C11": 116, "C12": 55, "C44": 58}, "band_gap_eV": {"r²SCAN": 1.81, "HSE06": 2.09, "PBEsol": 1.34}, "gap_under_pressure_meV_per_GPa": {"r²SCAN": -19.6, "HSE06": -21.4, "PBEsol": -23.3}}, "lowest_form": {"charge": 0, "net_spin_μB": 0, "structure_in_r²SCAN": {"point_group_within_0.04_Å": "m", "in_words": "One Sn lies between the sites, with 3 As at 2.59 to 2.73 Å and 4 Al at 2.88 to 2.99 Å. One Al lies between the sites, with 1 As at 2.44 Å, 2 As at 2.67 Å, 3 Al at 2.81 to 2.84 Å and 1 Sn at 2.88 Å. A site of Al, which in the perfect crystal has 4 neighbours at a mean 2.46 Å, is empty, with 3 As at 2.56 to 2.66 Å and 1 As at 2.84 Å from its middle. The host's other largest moves are As by 0.38 Å.", "nearest_atoms_Å": ["Al 0.34 1.02 1.02", "Sn 0.22 -1.02 -1.02", "As -2.02 1.48 1.48", "As -2.22 -1.63 -1.63", "As 0.98 1.56 -1.51", "As 0.98 -1.51 1.56", "Al 2.30 2.84 0.16", "Al 2.30 0.16 2.84", "Al -0.59 2.92 2.92", "Al -0.62 -2.99 -2.99", "Al 2.33 -0.06 -2.90", "Al 2.33 -2.90 -0.06"]}, "Bader_charges_and_volumes_in_r²SCAN": "Sn +0.32 e and 23.8 Å³; Al +1.00 e and 13.4 Å³; the perfect host's Al +2.11 e and 7.2 Å³; the perfect host's As -2.11 e and 38.6 Å³", "elastic_dipole_eV": {"r²SCAN": [10.6, 12.5, 12.5, 5.8, 1.2, 1.2], "HSE06": [10.4, 12.3, 12.3, 5.5, 1.0, 1.0], "PBEsol": [9.3, 11.0, 11.0, 4.5, 1.0, 1.0]}, "relaxation_volume_Å3": {"r²SCAN": 25.1, "HSE06": 24.8, "PBEsol": 23.1}}, "saddle": {"charge": 0, "net_spin_μB": 0, "structure_in_r²SCAN": {"point_group_within_0.04_Å": "m", "in_words": "One Sn has 1 Al at 2.52 Å, 1 As at 2.56 Å and 2 Al at 2.70 Å, and lies 0.89 Å from a site of As, which in the perfect crystal has 4 neighbours at a mean 2.46 Å. One As lies between the sites, with 1 Al at 2.39 Å, 1 Sn at 2.56 Å, 2 Al at 2.67 Å and 1 As at 2.77 Å. The host's other largest moves are Al by 0.69 Å and Al by 0.32 Å.", "nearest_atoms_Å": ["As 0.88 0.31 -0.88", "Sn -0.88 -0.31 0.88", "Al 1.35 -1.98 -1.35", "Al -2.07 -2.18 2.07", "Al -1.64 1.08 -1.30", "Al 1.30 1.08 1.64", "As 2.77 -0.40 -2.77"]}, "Bader_charges_and_volumes_in_r²SCAN": "Sn -0.82 e and 34.4 Å³; As -1.28 e and 28.2 Å³", "elastic_dipole_eV": {"r²SCAN": [12.2, 16.4, 12.2, -2.2, -3.7, 2.2], "HSE06": [11.8, 15.9, 11.8, -1.9, -3.3, 1.9], "PBEsol": [10.2, 14.2, 10.2, -1.9, -2.9, 1.9]}, "relaxation_volume_Å3": {"r²SCAN": 28.8, "HSE06": 27.9, "PBEsol": 25.6}}, "hop": {"largest_moves_between_its_ends": "As by (-0.9, 0.0, -0.9) Å", "barrier_eV": {"r²SCAN": 0.81, "HSE06": 0.84, "PBEsol": 0.83}, "migration_dipole_eV": {"r²SCAN": [0.4, 4.5, 0.4, -2.2, -3.7, 2.2], "HSE06": [0.0, 4.2, 0.0, -1.9, -3.3, 1.9], "PBEsol": [-0.2, 3.8, -0.2, -1.9, -2.9, 1.9]}, "migration_volume_Å3": {"r²SCAN": 3.7, "HSE06": 3.0, "PBEsol": 2.5}, "slopes_of_the_barrier": {"meV_per_%_of_biaxial_strain": {"(0 0 1), (1 0 0)": {"r²SCAN": -45, "HSE06": -42, "PBEsol": -38}, "(0 1 0)": {"r²SCAN": 35, "HSE06": 39, "PBEsol": 43}}, "meV_per_%_of_strain_under_uniaxial_stress": {"[1 1 0], [0 1 -1]": {"r²SCAN": -45, "HSE06": -40, "PBEsol": -38}, "[1 -1 0], [0 1 1]": {"r²SCAN": 0, "HSE06": -1, "PBEsol": 1}, "[1 0 -1]": {"r²SCAN": -20, "HSE06": -14, "PBEsol": -9}, "[1 0 1]": {"r²SCAN": 55, "HSE06": 52, "PBEsol": 50}}}, "classical_rates_with_an_assumed_prefactor_of_1e13_per_s": {"at_400_°C": {"log10_of_hops_per_s": {"r²SCAN": 7.0, "HSE06": 6.7, "PBEsol": 6.8}, "factor_at_1_GPa_of_pressure": {"r²SCAN": 0.67, "HSE06": 0.72, "PBEsol": 0.77}, "range_of_the_methods_in_decades": 0.2}}}, "agreement_of_the_methods": "Each of the defect's volumes and slopes has 3 methods. Of the 8 that aren't close to zero, they agree on every sign, and their range is a median 16% of the largest size.", "series_in_r²SCAN": {"hydrostatic_pressure": {"volume_change_%": [-1.5, 0.0, 1.5], "pressure_GPa": [1.17, 0.0, -1.1], "lowest_form": {"change_in_formation_energy_meV": [180, 0, -176], "mean_distance_from_Sn_to_its_3_nearest_As_Å": [2.676, 2.687, 2.697]}, "saddle": {"change_in_formation_energy_meV": [206, 0, -202], "mean_distance_from_Sn_to_its_3_nearest_Al_Å": [2.633, 2.638, 2.642]}, "barrier_eV": [0.833, 0.807, 0.78]}, "biaxial_strain_on_(0 0 1)_unless_another_is_named": {"strain_%": [-2.0, -1.0, 0.0, 1.0, 2.0], "stress_GPa": [-2.55, -1.23, 0.0, 1.15, 2.24], "volume_change_per_unit_strain": 1.05, "lowest_form": {"plane": ["(0 0 1)", "(0 0 1)", null, "(1 0 0)", "(1 0 0)"], "change_in_formation_energy_meV": [232, 114, 0, -146, -289], "mean_distance_from_Sn_to_its_3_nearest_As_Å": [2.674, 2.68, 2.687, 2.694, 2.702]}, "saddle": {"plane": [null, "(0 1 0)", null, "(0 0 1)", null], "change_in_formation_energy_meV": [null, 82, 0, -180, null], "mean_distance_from_Sn_to_its_3_nearest_Al_Å": [null, 2.622, 2.638, 2.634, null]}, "barrier_eV": [null, 0.775, 0.807, 0.773, null]}, "uniaxial_stress_along_[1 1 0]_unless_another_is_named": {"strain_%": [-1.0, 0.0, 1.0], "stress_GPa": [-1.2, 0.0, 1.15], "volume_change_per_unit_strain": 0.52, "lowest_form": {"direction": ["[0 1 -1]", null, "[0 1 1]"], "change_in_formation_energy_meV": [11, 0, -134], "mean_distance_from_Sn_to_its_3_nearest_As_Å": [2.682, 2.687, 2.688]}, "saddle": {"direction": ["[1 0 1]", null, "[1 1 0]"], "change_in_formation_energy_meV": [-50, 0, -175], "mean_distance_from_Sn_to_its_3_nearest_Al_Å": [2.703, 2.638, 2.743]}, "barrier_eV": [0.745, 0.807, 0.766]}}, "run_times": ["r²SCAN relaxation and search for lower states of the perfect supercell, in the DFT code (256 atoms): 180 s on 32 vCPUs (AMD EPYC).", "r²SCAN relaxation and search for lower states, in the DFT code (257 atoms): 342 s on 32 vCPUs (AMD EPYC 9755).", "r²SCAN relaxations and searches for lower states under strain of the perfect supercell, in the DFT code, 8 runs (256 atoms): 497 to 1,077 s each on 32 vCPUs (AMD EPYC, AMD EPYC 9755, Intel Xeon).", "r²SCAN relaxations and searches for lower states under strain, in the DFT code (257 atoms): 2,865 s on 32 vCPUs (AMD EPYC 9755).", "r²SCAN saddle search and search for lower states, in the DFT code (257 atoms): 3,378 s on 32 vCPUs (AMD EPYC 9755).", "r²SCAN saddle searches and searches for lower states under strain, in the DFT code (257 atoms): 26,101 s on 32 vCPUs (Intel Xeon 6975P-C).", "HSE06 relaxation and search for lower states of the perfect supercell, in the DFT code (256 atoms): 62 s on one H200.", "HSE06 relaxation and search for lower states, in the DFT code (257 atoms): 67 s on one H100.", "HSE06 saddle search and search for lower states, in the DFT code (257 atoms): 91 s on one H100.", "PBEsol relaxation and search for lower states of the perfect supercell, in the DFT code (256 atoms): 256 s on 16 vCPUs (AMD EPYC).", "PBEsol relaxation and search for lower states, in the DFT code (257 atoms): 602 s on 16 vCPUs (AMD EPYC 9755).", "PBEsol saddle search and search for lower states, in the DFT code (257 atoms): 578 s on 16 vCPUs (AMD EPYC 9755)."]}